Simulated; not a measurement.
{"formula": "Sr3Ti2VO9", "space_group": "C2/m", "property": "surface energy and band edges", "of": {"face": "(1 1 0)", "terminations": ["half a plane of O, with SrTiO at 0.78 Å beneath it as cut", "half a plane of O, with SrTiO at 0.78 Å beneath it as cut"]}, "method": {"name": "r²SCAN+U (U = 1.4 eV on Ti and 1 eV on V) on a slab, with HSE06 for the band edges that are marked so", "program": "dft", "known_error": "Magnets with a gap are untested, and on ten faces of other crystals ionisation energies were on average 0.8 eV too low in r²SCAN and 0.4 eV off in HSE06, and up to 1.7 and 1.1 too low. No slab in those tests had a U."}, "notes": ["The slab was started in the crystal's magnetic order, and no other was tried at the face.", "The moments are sizes, for each element's outermost atoms, however deep those lie. Each is within a sphere whose radius is about 0.4 of its atom's shortest bond, so a change in that bond at the face changes the value by that alone.", "The cut leaves half of one plane on each side, and a face that ends in a whole plane can have very different values.", "The cut breaks 27.0 Sr–O (2.71 to 2.79 Å) and 10.8 Ti–O (1.93 to 1.97 Å) bonds per nm², for the two new faces together.", "The slab's two sides end in the same planes, but their atoms may lie differently, so its energy and stress are their means, and any pair of numbers has one for each.", "The slab is bare and stoichiometric. A learned potential (PET-OMat) chose its cut and starting positions, from which r²SCAN+U relaxed it, with its middle held. A reconstruction may have been missed.", "The remaining notes are on the crystal's structure and ground state.", "r²SCAN+U can choose the wrong magnetic order, or give one to a crystal that really has none.", "A U can give moments to a compound with one d electron that really has none, as it does the metal SrVO₃, and VO₂, whose ions really pair.", "With a U, an order of the d orbitals can distort a crystal far more than it really does."], "caution": "Some of these results are doubtful; see the notes after them.", "structure": {"cell": {"a": 9.503, "b": 5.532, "c": 6.745, "beta": 90.78}, "sites": [["Sr", "2a", 0, 0, 0], ["Sr", "4i", 0.3334, 0, 0.334], ["Ti", "4i", 0.3347, 0, 0.8319], ["V", "2c", 0, 0, 0.5], ["O", "2b", 0, 0.5, 0], ["O", "4e", 0.25, 0.25, 0], ["O", "4i", 0.1558, 0, 0.6672], ["O", "8j", 0.089, 0.2518, 0.3361]], "relaxed_in": "r²SCAN+U (U = 1.4 eV on Ti and 1 eV on V)", "starting_structure": "a calculated one from the Alexandria database", "slab": {"atoms": 150, "thickness_A": 23.9, "surface_cell": {"a": 8.65, "b": 8.75, "gamma": 101.6}}}, "values": {"mean_surface_energy_J_per_m2": 1.19, "ionisation_energy_eV": [5.46, 5.47], "electron_affinity_eV": [4.69, 4.7], "ionisation_energy_hse06_eV": [6.56, 6.56], "electron_affinity_hse06_eV": [4.41, 4.42], "mean_tensile_surface_stress_averaged_over_directions_N_per_m": -0.1, "outer_atoms_move_out_from_slab_middle_A": [{"O": 0.34}, {"O": 0.34}], "moment_within_spheres_of_topmost_atoms_μB": [{"V": 0.71}, {"V": 0.71}], "their_moment_within_spheres_in_the_crystal_μB": [{"V": 0.75}, {"V": 0.75}]}, "ground_state": {"method": "r²SCAN+U", "program": "dft", "energy_above_hull_meV_per_atom": 3, "magnetic_order": "antiferromagnetic"}, "notes_on_the_results": {"notes": ["Relaxing moves O atoms by up to 1.5 Å, so the values are of a face that has rearranged, and may no longer end as it was cut.", "In HSE06 the crystal and the slab may have their open shells in different states, so its band edges are less sure.", "In the slab's middle, the orbitals that have a U started from the crystal's own filling. Near its faces they went on from a thinner slab's, which had started from that too. The free atoms were slightly shaken. Some or all of the outer V ions ended in another filling than the crystal's. The outer ions' other fillings weren't searched, and one may lie lower.", "Another cut of this face gives 1.14 J/m², as the mean of its two sides.", "The remaining notes are on the crystal's structure and ground state.", "The crystal's relaxation began in space group P-3m1 with 15 atoms in the primitive cell, and didn't keep that symmetry."]}, "run_times": {"this_property": ["The learned potential PET-OMat, first guess at the structure, which DFT may not use (30 atoms): 10 s on 4 vCPUs (AMD EPYC).", "The learned potential PET-OMat, screening and relaxations of candidate slabs, 4 runs: from 1.8 min (at most 96 atoms, 1 face) to 5.0 min (at most 200 atoms, 5 faces) on 16 vCPUs (AMD EPYC), summing to 13 min.", "r²SCAN+U relaxation in a fixed cell, 12 runs (spin-polarised): from 2.2 min (30 atoms, 90 k-points, 6 steps) to 26 min (150 atoms, 9 k-points, cell with vacuum, 8 steps) on 16 vCPUs, summing to 2.7 h.", "r²SCAN+U single point, 17 runs (spin-polarised): from 17 s (30 atoms, 90 k-points) to 20 min (150 atoms, 16 k-points, cell with vacuum) on 16 vCPUs, summing to 2.1 h.", "r²SCAN+U single point with band energies, 5 runs (spin-polarised): from 16 s (30 atoms, 24 k-points, bands at 1 k-point) to 30 min (150 atoms, 16 k-points, bands at 20 k-points, cell with vacuum) on 16 vCPUs, summing to 75 min.", "HSE06 single point with band energies (30 atoms, 24 k-points, bands at 6 k-points, spin-polarised): 1.9 min on 16 vCPUs (Intel Xeon).", "HSE06 single point, 3 runs (90 atoms, 4 k-points, spin-polarised, cell with vacuum): 1.7 to 1.9 h each on 32 vCPUs (Intel Xeon), summing to 5.4 h.", "Together these used 272 vCPU-hours.", "These runs were for 4 cuts of its faces together."]}}